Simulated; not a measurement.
{"formula": "CsClO4", "space_group": "F-43m", "property": "second-order optical susceptibility", "method": {"name": "r²SCAN perturbation theory to third order, for the electrons at low frequency with the ions held", "program": "The DFT code, with our own scripts for the figures over directions", "known_error": "In our tests on 17 crystals with gaps over 1.5 eV in r²SCAN, a main entry was typically 15% from the one measured with infrared light and at worst 3 times it, in NaNO₂, and small entries were far rougher."}, "notes": ["The response has local fields but no excitons, and keeps r²SCAN's own gap, which is about 6.3 eV on its k-mesh, though a mesh can miss the band edges.", "d is half of χ⁽²⁾, in Voigt's notation with x, y and z along a, b and c. Symmetry, and Kleinman's at low frequency, gives the entries that aren't listed, and all change sign in the inverted crystal.", "A powder's d is Kurtz and Perry's root mean square over orientations, which ignores phase matching. The largest d is a size, without its sign.", "Miller's ratio is the powder's d over the cube of the mean linear susceptibility.", "A direction in square brackets is a lattice vector's.", "The remaining notes are on the crystal's structure and ground state.", "A real form can lie above another if it is made at high pressure or temperature. DFT can also misrank two forms, as r²SCAN puts rutile above anatase, and hcp Co above bcc.", "The gap in r²SCAN is typically 20 to 30% too narrow, by our tests."], "caution": "The crystal's structure or ground state is in some doubt; see the notes after the results.", "structure": {"cell": {"a": 7.895}, "sites": [["Cs", "4a", 0, 0, 0], ["Cl", "4b", 0.5, 0.5, 0.5], ["O", "16e", 0.3939, 0.3939, 0.3939]], "relaxed_in": "r²SCAN", "starting_structure": "a calculated one from the Materials Project"}, "values": {"powder_d_pm_per_V": 0.28, "largest_d_with_pump_and_harmonic_polarised_alike_pm_per_V": 0.38, "light_polarised_for_that_d": "along [111]", "d_pm_per_V": {"d14": -0.33}, "refractive_index": 1.452, "miller_ratio_pm_per_V": 0.206}, "measured": ["Measured on CsClO4 (Pnma): refractive index 1.479 (at 589 nm)."], "ground_state": {"method": "r²SCAN", "program": "dft", "energy_above_hull_meV_per_atom": 32, "magnetic_order": "none"}, "notes_on_the_results": {"notes": ["The remaining notes are on the crystal's structure and ground state.", "Another structure of this formula, one from the Materials Project in space group Pnma, lies 15 meV per atom below the crystal."]}, "run_times": {"this_property": ["r²SCAN DFPT Raman tensors and χ⁽²⁾ with their ground state (6 atoms, 3×3×3 k-mesh, 4×4×4 k-mesh for the density and further k-points of its own for the field's response): 14 s on 16 vCPUs (Intel Xeon)."]}}